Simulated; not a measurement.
{"material": "amorphous SiO₂/largely crystalline HfO₂ with an oxide layer of 75% Ac and 25% Gd", "family": "dipole layers between amorphous silica and largely crystalline hafnia", "design": {"dopant": "Gd", "codopant": "Ac", "share": 75}, "added_cations_1e14_per_cm2": {"Ac": 5.44, "Gd": 1.81}, "method": "Learned potentials made this structure. NEP89 quenched the two films, and PET-MAD relaxed them, and then, with every mass set to 25 u, melted the middle of the stack at 5000 K, held it at 3200 K for 4.5 ps, cooled it to 1400 K in 9 ps and then to 100 K, and relaxed it. r²SCAN in VASP at 420 eV (PAW, Γ point, dipole correction) then relaxed it for up to 12 steps, towards 0.12 eV/Å. Atoms tagged 0 stayed where the potentials put them, and those tagged 2 moved as one body. A threshold shift is the vacuum step of a blank, which is the same stack with a layer of HfO₂, less this stack's. The learned potential is poor for open 4f shells, so it melted Y in place of Gd, and only the DFT relaxation tells the two apart. There Gd is trivalent, with its 4f electrons held in the core, so their levels are left out of the gap. Our DFT code has no PAW file of Eu, Gd or Yb with 4f in the core, so VASP calculated these cells. The undoped ones are our DFT code's.", "check_against_measurements": "This method missed its check: for six elements, differences between mean shifts were 0.32 V off, where 0.25 was allowed and predicting no change gives 0.44. That supports a large change's direction, and not its size. The other quantities are unchecked. No measured shift was compared for Ac. Measured with Gd alone, in other stacks: about −0.35 V from a cap of unknown dose, though +0.11 V without the gate's silicon overlayer (Caraveo-Frescas et al., Applied Physics Letters, 2012).", "limits": "There is no silicon channel, gate metal or fixed charge, and the layer was put at the interface by hand. The potentials have no explicit long-range electrostatics. PET-MAD's energies favour large dipoles more than r²SCAN's do, so it probably exaggerates differences between layers. The slab's free faces can set its gap. The melt's height is fixed by an assumed volume for each oxide, which the added thickness mostly repeats.", "note": "This is one small glass. Its step scatters from glass to glass by 0.6 to 1.2 V, depending on the layer, so only the mean of many is a prediction. A state's shares are of its weight inside VASP's PAW spheres, and another division would give other shares.", "zero_of_the_shifts": "The blank only adds HfO₂ to HfO₂, which should shift nothing, yet its vacuum step lies 0.26 ± 0.05 V from that of the stack with no layer, for an unknown cause. So the zero of these shifts is unsure by about that much, and those from the blank were mostly more negative than the measured ones.", "threshold_shift_of_all_cells_V": {"mean": -0.62, "standard_error": 0.065, "cells": 128, "mean_from_the_stack_with_no_layer": -0.355}, "r2SCAN": {"vacuum_step_hafnia_less_silica_eV": -0.732, "slab_gap_eV": 4.243, "highest_filled_state_shares": {"Si": 0.0, "O": 0.89, "Hf": 0.04, "Gd": 0.01, "Ac": 0.06}, "lowest_empty_state_shares": {"Si": 0.0, "O": 0.13, "Hf": 0.85, "Gd": 0.01, "Ac": 0.01}, "threshold_shift_V": -1.29, "largest_force_left_eV_per_angstrom": 0.174, "dopants": {"Ac": {"effective_coordination_number": 5.59, "oxygen_bond_angstrom": 2.532, "share_of_its_oxygens_on_Si": 0.38, "share_of_its_oxygens_on_Hf": 0.58}, "Gd": {"effective_coordination_number": 5.09, "oxygen_bond_angstrom": 2.257, "share_of_its_oxygens_on_Si": 0.5, "share_of_its_oxygens_on_Hf": 0.42}}, "Si_O_Si_bridges": 43, "oxygens_on_one_Si": 10, "O_O_bonds": 0}, "structure_from_the_learned_potentials": {"cell_angstrom": [10.5, 10.5, 30.0], "elements": "Si O Si O Si O Si Si O O O Si O Si O O O Si O O O O Si O Si O O O O Si O O O O O O Si Si Si Si Si O O O O O Si O O O O O O O O O Si O O O Si Si O O O Si O Si O O Si Si O O Hf Hf O O Hf O Hf O O O O Hf Hf O Hf O Hf O O Hf O O O O O Hf O Hf O O O O Hf O O O O Hf O O Hf O O Hf Hf O O Hf O Hf Hf O Hf O O O Hf O O O Hf O O O O O O Hf Hf O O O O O O Gd O Ac Gd O Ac Ac O Ac O O Ac O Ac O", "tags": "01010000111111011111110110011001001011101000011110000010000101001101001012122112212112211222111221112121111122121111221112221212122122122212122211111111111111111111", "positions_angstrom": [[3.743, 9.258, 7.463], [5.706, 3.745, 11.182], [0.996, 9.025, 6.622], [4.866, 1.253, 10.951], [5.669, 6.847, 7.629], [3.729, 0.395, 7.677], [1.188, 6.043, 6.302], [9.689, 3.949, 6.071], [6.503, 9.743, 11.386], [2.303, 7.819, 12.558], [10.397, 6.748, 12.373], [8.728, 1.432, 9.492], [1.298, 7.275, 10.196], [2.234, 3.708, 11.966], [6.398, 7.084, 9.054], [8.262, 6.645, 13.883], [4.013, 9.783, 12.376], [8.879, 7.232, 12.512], [0.09, 4.702, 10.206], [8.834, 0.424, 10.761], [6.767, 8.811, 14.336], [0.733, 3.016, 11.917], [3.985, 4.706, 6.424], [5.882, 0.88, 13.378], [0.848, 0.153, 14.77], [5.349, 4.508, 5.498], [6.988, 3.467, 7.332], [8.914, 2.829, 10.266], [1.652, 10.185, 13.425], [10.188, 5.199, 8.737], [9.614, 4.097, 7.698], [8.799, 8.857, 12.358], [8.946, 6.193, 9.021], [3.477, 3.138, 6.662], [2.065, 5.33, 11.953], [4.702, 2.614, 8.744], [5.332, 0.172, 12.042], [7.019, 7.355, 14.879], [4.693, 2.767, 10.381], [4.295, 1.884, 7.359], [9.876, 3.666, 11.259], [2.595, 9.152, 6.314], [4.532, 5.652, 7.674], [8.241, 4.316, 5.366], [0.747, 9.041, 8.232], [3.156, 3.224, 10.758], [1.394, 6.762, 11.729], [8.317, 8.616, 9.787], [10.33, 9.541, 15.376], [8.18, 1.117, 6.327], [0.695, 7.567, 5.955], [9.844, 1.242, 8.337], [0.072, 10.287, 6.134], [0.232, 5.026, 5.485], [1.806, 9.713, 10.778], [2.716, 5.594, 5.899], [6.854, 4.629, 6.18], [5.634, 1.477, 6.547], [7.288, 1.22, 8.738], [9.015, 4.176, 12.516], [9.772, 1.103, 6.685], [8.062, 9.562, 11.064], [5.046, 8.304, 7.127], [3.22, 8.6, 8.856], [7.836, 6.614, 11.347], [7.847, 7.076, 9.729], [6.85, 6.189, 6.69], [1.73, 8.686, 9.494], [0.929, 5.877, 7.913], [10.278, 2.436, 5.887], [2.447, 9.421, 12.266], [7.044, 1.832, 7.242], [4.131, 8.221, 21.001], [2.998, 3.018, 22.622], [5.263, 1.492, 18.564], [1.749, 6.51, 24.208], [5.853, 4.764, 24.632], [5.965, 5.938, 17.718], [10.462, 4.755, 18.818], [0.603, 4.76, 24.634], [1.75, 3.012, 24.208], [5.021, 8.258, 16.58], [8.248, 3.011, 22.622], [7.164, 1.551, 19.38], [1.335, 3.242, 19.225], [9.661, 8.26, 23.104], [7.0, 3.012, 24.209], [8.941, 3.279, 18.697], [2.751, 2.711, 20.604], [0.605, 8.26, 24.628], [4.412, 8.264, 23.104], [5.527, 10.014, 22.818], [5.961, 3.363, 17.841], [5.195, 4.762, 19.186], [2.597, 3.473, 16.234], [0.605, 1.262, 24.631], [8.247, 6.515, 22.622], [10.187, 10.226, 18.589], [2.942, 0.636, 18.537], [3.399, 10.007, 20.384], [3.046, 4.766, 24.58], [8.308, 6.662, 20.489], [0.275, 6.508, 22.818], [9.492, 1.324, 20.918], [2.186, 7.963, 16.707], [1.782, 8.802, 20.067], [6.5, 8.417, 17.931], [9.581, 8.268, 20.933], [0.278, 3.012, 22.818], [2.996, 10.011, 22.62], [9.026, 6.262, 18.676], [9.662, 4.76, 23.105], [6.843, 4.654, 20.348], [6.874, 7.703, 19.736], [8.814, 1.231, 17.989], [9.455, 4.7, 20.89], [8.297, 1.266, 24.58], [1.748, 10.01, 24.205], [0.148, 10.096, 20.495], [4.906, 1.036, 16.648], [7.762, 9.93, 17.428], [9.662, 1.263, 23.104], [5.854, 1.262, 24.634], [6.998, 6.513, 24.207], [8.139, 3.025, 20.535], [3.047, 8.262, 24.579], [2.793, 6.716, 20.464], [3.046, 1.264, 24.573], [10.454, 5.023, 16.794], [8.294, 4.763, 24.577], [4.412, 4.764, 23.105], [1.134, 6.154, 19.554], [8.297, 8.263, 24.58], [8.246, 10.014, 22.623], [1.954, 2.148, 17.554], [5.526, 3.013, 22.82], [2.997, 6.513, 22.622], [5.855, 8.265, 24.631], [3.806, 4.756, 20.922], [0.273, 10.011, 22.818], [6.556, 3.615, 14.518], [4.414, 1.262, 23.102], [7.0, 10.013, 24.209], [5.526, 6.514, 22.817], [4.349, 1.342, 20.861], [3.883, 3.036, 18.938], [0.093, 2.047, 17.045], [10.362, 1.36, 14.31], [7.755, 7.369, 16.348], [6.871, 4.716, 12.75], [5.888, 6.21, 14.665], [4.583, 2.399, 14.755], [3.51, 9.73, 16.916], [5.043, 9.823, 18.828], [8.004, 0.226, 14.734], [0.49, 3.558, 14.834], [8.033, 1.948, 16.346], [7.616, 4.542, 16.657], [1.738, 0.915, 20.802], [2.058, 0.632, 15.804], [3.821, 6.258, 16.381], [3.767, 6.248, 18.814], [10.363, 8.017, 17.294], [2.714, 3.354, 13.462]]}, "structure_after_r2SCAN": {"cell_angstrom": [10.5, 10.5, 30.0], "elements": "Si O Si O Si O Si Si O O O Si O Si O O O Si O O O O Si O Si O O O O Si O O O O O O Si Si Si Si Si O O O O O Si O O O O O O O O O Si O O O Si Si O O O Si O Si O O Si Si O O Hf Hf O O Hf O Hf O O O O Hf Hf O Hf O Hf O O Hf O O O O O Hf O Hf O O O O Hf O O O O Hf O O Hf O O Hf Hf O O Hf O Hf Hf O Hf O O O Hf O O O Hf O O O O O O Hf Hf O O O O O O Gd O Ac Gd O Ac Ac O Ac O O Ac O Ac O", "tags": "01010000111111011111110110011001001011101000011110000010000101001101001012122112212112211222111221112121111122121111221112221212122122122212122211111111111111111111", "positions_angstrom": [[3.743, 9.258, 7.463], [5.663, 3.696, 11.116], [0.996, 9.025, 6.622], [4.855, 1.162, 10.849], [5.669, 6.847, 7.629], [3.729, 0.395, 7.677], [1.188, 6.043, 6.302], [9.689, 3.949, 6.071], [6.507, 9.742, 11.41], [2.285, 7.732, 12.501], [10.37, 6.692, 12.337], [8.724, 1.414, 9.5], [1.286, 7.218, 10.15], [2.223, 3.634, 11.967], [6.398, 7.084, 9.054], [8.206, 6.58, 13.857], [3.941, 9.684, 12.244], [8.852, 7.184, 12.51], [0.094, 4.674, 10.188], [8.838, 0.402, 10.755], [6.545, 8.622, 14.186], [0.716, 2.949, 11.879], [3.985, 4.706, 6.424], [5.672, 0.828, 13.363], [0.586, -0.038, 14.65], [5.349, 4.508, 5.498], [6.988, 3.467, 7.332], [8.9, 2.823, 10.24], [1.536, 10.044, 13.38], [10.188, 5.199, 8.737], [9.614, 4.097, 7.698], [8.789, 8.814, 12.35], [8.946, 6.193, 9.021], [3.477, 3.138, 6.662], [2.05, 5.258, 11.897], [4.702, 2.614, 8.744], [5.245, 0.111, 12.0], [6.831, 7.185, 14.754], [4.657, 2.697, 10.375], [4.295, 1.884, 7.359], [9.877, 3.635, 11.242], [2.595, 9.152, 6.314], [4.532, 5.652, 7.674], [8.241, 4.316, 5.366], [0.747, 9.041, 8.232], [3.114, 3.114, 10.749], [1.364, 6.684, 11.686], [8.31, 8.617, 9.776], [10.084, 9.328, 15.23], [8.18, 1.117, 6.327], [0.695, 7.567, 5.955], [9.844, 1.242, 8.337], [0.072, 10.287, 6.134], [0.232, 5.026, 5.485], [1.727, 9.667, 10.754], [2.716, 5.594, 5.899], [6.854, 4.629, 6.18], [5.634, 1.477, 6.547], [7.288, 1.22, 8.738], [9.019, 4.148, 12.489], [9.772, 1.103, 6.685], [8.057, 9.544, 11.071], [5.046, 8.304, 7.127], [3.22, 8.6, 8.856], [7.824, 6.597, 11.322], [7.847, 7.075, 9.734], [6.85, 6.189, 6.69], [1.717, 8.646, 9.489], [0.929, 5.877, 7.913], [10.278, 2.436, 5.887], [2.377, 9.34, 12.23], [7.044, 1.832, 7.242], [3.734, 7.869, 20.815], [2.581, 2.667, 22.419], [4.909, 1.142, 18.37], [1.332, 6.159, 24.005], [5.436, 4.414, 24.429], [5.602, 5.666, 17.557], [10.137, 4.432, 18.711], [0.186, 4.41, 24.432], [1.333, 2.661, 24.005], [4.727, 7.983, 16.391], [7.831, 2.661, 22.42], [6.746, 1.343, 19.2], [1.016, 2.946, 19.093], [9.244, 7.909, 22.901], [6.583, 2.662, 24.006], [8.627, 2.975, 18.583], [2.384, 2.328, 20.432], [0.188, 7.91, 24.426], [3.995, 7.913, 22.901], [5.11, 9.663, 22.616], [5.424, 3.077, 17.424], [4.792, 4.413, 18.923], [2.306, 3.252, 16.203], [0.188, 0.912, 24.428], [7.83, 6.165, 22.419], [9.848, 9.921, 18.422], [2.619, 0.36, 18.405], [3.015, 9.66, 20.196], [2.629, 4.415, 24.377], [7.941, 6.346, 20.299], [-0.142, 6.158, 22.616], [9.089, 0.96, 20.719], [1.852, 7.598, 16.458], [1.411, 8.49, 19.803], [6.151, 8.162, 17.786], [9.204, 7.932, 20.757], [-0.14, 2.662, 22.615], [2.579, 9.661, 22.418], [8.676, 5.906, 18.53], [9.245, 4.41, 22.902], [6.446, 4.301, 20.08], [6.54, 7.406, 19.566], [8.492, 0.945, 17.893], [9.053, 4.373, 20.747], [7.88, 0.915, 24.377], [1.331, 9.66, 24.002], [-0.22, 9.754, 20.31], [4.614, 0.627, 16.496], [7.387, 9.687, 17.372], [9.245, 0.912, 22.902], [5.437, 0.912, 24.431], [6.581, 6.162, 24.004], [7.735, 2.734, 20.361], [2.63, 7.912, 24.376], [2.455, 6.339, 20.261], [2.629, 0.914, 24.37], [10.152, 4.774, 16.704], [7.877, 4.413, 24.374], [3.995, 4.413, 22.902], [0.728, 5.822, 19.542], [7.88, 7.912, 24.377], [7.829, 9.663, 22.42], [1.624, 1.85, 17.408], [5.109, 2.662, 22.617], [2.58, 6.162, 22.419], [5.438, 7.915, 24.428], [3.472, 4.435, 20.74], [-0.144, 9.661, 22.616], [6.63, 3.403, 14.405], [3.997, 0.912, 22.9], [6.583, 9.662, 24.006], [5.109, 6.164, 22.614], [3.947, 0.962, 20.737], [3.577, 2.66, 18.832], [-0.235, 1.776, 16.944], [10.121, 1.166, 14.139], [7.466, 7.155, 16.267], [6.796, 4.645, 12.731], [5.772, 5.991, 14.438], [4.521, 2.357, 14.924], [3.139, 9.406, 16.747], [4.659, 9.486, 18.689], [7.77, 0.082, 14.592], [0.274, 3.361, 14.724], [7.695, 1.688, 16.305], [7.396, 4.33, 16.597], [1.347, 0.568, 20.619], [1.744, 0.455, 15.726], [3.542, 5.973, 16.107], [3.319, 5.82, 18.574], [10.037, 7.706, 17.144], [2.685, 3.322, 13.472]]}, "run_times": ["melt and quench of 2 cells with the learned potential PET-MAD, 64 runs (164 atoms): 2,941 to 5,178 s each on 4 vCPUs (AMD EPYC, Intel Xeon).", "r²SCAN relaxation in VASP, 128 runs (164 atoms): 1,108 to 4,688 s each on 16 vCPUs (AMD EPYC, Intel Xeon).", "HSE06 single point in VASP, 4 runs (164 atoms): 1,620 to 2,258 s each on 16 vCPUs (AMD EPYC, Intel Xeon)."]}